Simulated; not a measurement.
{"formula": "BaZn2Si2O7", "space_group": "Cmcm", "property": "Bader charges", "method": {"name": "r²SCAN, with Bader's analysis of the density", "program": "our DFT code", "known_error": "In our tests on over 100 crystals, our DFT code's and VASP's mean charges of an element differed by 0.01 e in the median, and by about 0.3 e at most, in perchlorates, where our DFT code's match a calculation with all the electrons."}, "notes": ["Sites are numbered by element in the order of the structure's list, and are given only where an element's atoms differ by 0.05 e or more.", "A Bader charge is not an oxidation state: in a salt it's usually smaller, and in an alloy it also counts how the atoms share the space.", "Our own script averages the atoms' charges, and gives any maximum of the density on a bond between two like atoms of a non-metal or metalloid to those atoms.", "The remaining notes are on the crystal's structure and ground state.", "The gap in r²SCAN is typically 20 to 30% too narrow, by our tests."], "structure": {"cell": {"a": 12.962, "b": 7.843, "c": 6.621}, "sites": [["Ba", "4c", 0, 0.2331, 0.25], ["Zn", "8e", 0.2747, 0, 0], ["Si", "8g", 0.1188, 0.796, 0.25], ["O", "4c", 0, 0.8807, 0.25], ["O", "8g", 0.1928, 0.9662, 0.25], ["O", "16h", 0.1318, 0.3104, 0.5444]], "relaxed_in": "r²SCAN", "starting_structure": "a calculated one from the Materials Project"}, "values": {"mean_charges_e": {"Ba": 1.69, "Zn": 1.36, "Si": 3.31, "O": -1.58}, "charges_of_unlike_sites_e": {"O1": -1.7, "O2": -1.52, "O3": -1.57}, "mean_basin_volumes_Å3": {"Ba": 26.4, "Zn": 10.5, "Si": 2.9, "O": 16.5}}, "ground_state": {"method": "r²SCAN", "program": "our DFT code", "energy_above_hull_meV_per_atom": 0, "magnetic_order": "none"}, "run_times": {"this_property": ["Our DFT code, r²SCAN single point with Bader charges (24 atoms, 120 k-points): 13 s on 16 vCPUs (AMD EPYC)."]}}